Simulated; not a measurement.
{"formula": "AgRhGeS4", "space_group": "Imma", "property": "shifts of the vibrations at Γ with pressure", "method": {"name": "harmonic modes at Γ, from force constants by perturbation theory in r²SCAN, in cells with 2% less and more volume, with the shape and atoms relaxed", "program": "The DFT code, with our own scripts for the modes and their slopes", "known_error": "In our tests on 14 insulators without moments, half of 62 measured slopes, all under 10 cm⁻¹ per GPa, were met within 0.4, and nine in ten within 1.1."}, "notes": ["A Grüneisen parameter is −d ln ν/d ln V, and a slope is that times the frequency over the bulk modulus, both at zero pressure and 0 K.", "In our tests, two codes' Grüneisen parameters differed by up to 0.15 for lines above 170 cm⁻¹, and mostly by up to 0.4 for those from 90 to 150, and none under 90 was compared. For a line near 90 cm⁻¹ that pressure softens fast, they were −5.9 and −4.4.", "Polar modes are taken at their transverse frequencies.", "The remaining notes are on the crystal's structure and ground state.", "r²SCAN puts Cu's and Ag's filled d levels too high, so such a compound's gap is typically 0.6 to 1.1 eV too narrow, and can close."], "values": {"highest_mode_slope_cm-1_per_GPa": 5.7, "highest_mode_gruneisen_parameter": 1.34, "least_gruneisen_parameter_of_modes_from_50_cm-1": -0.1, "modes": [{"frequency_cm-1": 82, "symmetry": "B3g", "allowed_in": "Raman", "gruneisen_parameter": 1.7, "slope_cm-1_per_GPa": 1.5, "kinetic_energy_and_motion": "Ag 96%"}, {"frequency_cm-1": 83, "symmetry": "Ag", "allowed_in": "Raman", "gruneisen_parameter": 1.9, "slope_cm-1_per_GPa": 1.6, "kinetic_energy_and_motion": "Ag 96%"}, {"frequency_cm-1": 86, "symmetry": "B2g", "allowed_in": "Raman", "gruneisen_parameter": 2.2, "slope_cm-1_per_GPa": 2.0, "kinetic_energy_and_motion": "Ag 95%"}, {"frequency_cm-1": 91, "symmetry": "B1u", "allowed_in": "infrared", "gruneisen_parameter": 1.6, "slope_cm-1_per_GPa": 1.5, "kinetic_energy_and_motion": "Ag 65%"}, {"frequency_cm-1": 92, "symmetry": "B3u", "allowed_in": "infrared", "gruneisen_parameter": 1.8, "slope_cm-1_per_GPa": 1.7, "kinetic_energy_and_motion": "Ag 52%, Ge 39%"}, {"frequency_cm-1": 94, "symmetry": "B2u", "allowed_in": "infrared", "gruneisen_parameter": 1.3, "slope_cm-1_per_GPa": 1.3, "kinetic_energy_and_motion": "Ag 66%, Rh 18%"}, {"frequency_cm-1": 98, "symmetry": "Au", "allowed_in": "neither Raman nor infrared", "gruneisen_parameter": 0.6, "slope_cm-1_per_GPa": 0.6, "kinetic_energy_and_motion": "Ge 81%"}, {"frequency_cm-1": 113, "symmetry": "B3u", "allowed_in": "infrared", "gruneisen_parameter": 0.3, "slope_cm-1_per_GPa": 0.4, "kinetic_energy_and_motion": "Ge 48%, Rh 22%, S 20%"}, {"frequency_cm-1": 123, "symmetry": "B2u", "allowed_in": "infrared", "gruneisen_parameter": -0.1, "slope_cm-1_per_GPa": -0.1, "kinetic_energy_and_motion": "Rh 50%, S 34%, Ge 16%"}, {"frequency_cm-1": 160, "symmetry": "Au", "allowed_in": "neither Raman nor infrared", "gruneisen_parameter": 1.1, "slope_cm-1_per_GPa": 1.8, "kinetic_energy_and_motion": "Rh 54%, S 30%, Ge 17%"}, {"frequency_cm-1": 183, "symmetry": "B1u", "allowed_in": "infrared", "gruneisen_parameter": 0.83, "slope_cm-1_per_GPa": 1.6, "kinetic_energy_and_motion": "Ge 72%, Rh 19%"}, {"frequency_cm-1": 189, "symmetry": "B3u", "allowed_in": "infrared", "gruneisen_parameter": 2.13, "slope_cm-1_per_GPa": 4.2, "kinetic_energy_and_motion": "Ge 56%, S 24%; stretches Ge–S"}, {"frequency_cm-1": 203, "symmetry": "B1u", "allowed_in": "infrared", "gruneisen_parameter": 1.45, "slope_cm-1_per_GPa": 3.1, "kinetic_energy_and_motion": "Rh 44%, Ge 41%"}, {"frequency_cm-1": 211, "symmetry": "B1g", "allowed_in": "Raman", "gruneisen_parameter": 1.38, "slope_cm-1_per_GPa": 3.0, "kinetic_energy_and_motion": "S 100%; stretches Ge–S"}, {"frequency_cm-1": 216, "symmetry": "B2u", "allowed_in": "infrared", "gruneisen_parameter": 0.92, "slope_cm-1_per_GPa": 2.1, "kinetic_energy_and_motion": "Ge 42%, Rh 38%"}, {"frequency_cm-1": 238, "symmetry": "B2g", "allowed_in": "Raman", "gruneisen_parameter": 1.43, "slope_cm-1_per_GPa": 3.6, "kinetic_energy_and_motion": "S 99%; stretches Ge–S"}, {"frequency_cm-1": 238, "symmetry": "B3u", "allowed_in": "infrared", "gruneisen_parameter": 1.47, "slope_cm-1_per_GPa": 3.7, "kinetic_energy_and_motion": "S 64%, Ge 26%; stretches Ge–S"}, {"frequency_cm-1": 256, "symmetry": "B1u", "allowed_in": "infrared", "gruneisen_parameter": 1.29, "slope_cm-1_per_GPa": 3.5, "kinetic_energy_and_motion": "Rh 50%, Ge 43%"}, {"frequency_cm-1": 267, "symmetry": "B3g", "allowed_in": "Raman", "gruneisen_parameter": 1.25, "slope_cm-1_per_GPa": 3.5, "kinetic_energy_and_motion": "S 99%; stretches Ge–S"}, {"frequency_cm-1": 273, "symmetry": "B2u", "allowed_in": "infrared", "gruneisen_parameter": 1.84, "slope_cm-1_per_GPa": 5.3, "kinetic_energy_and_motion": "S 58%, Rh 32%; stretches Rh–S"}, {"frequency_cm-1": 281, "symmetry": "Au", "allowed_in": "neither Raman nor infrared", "gruneisen_parameter": 1.33, "slope_cm-1_per_GPa": 3.9, "kinetic_energy_and_motion": "S 72%, Rh 26%; stretches Ge–S"}, {"frequency_cm-1": 282, "symmetry": "Ag", "allowed_in": "Raman", "gruneisen_parameter": 1.48, "slope_cm-1_per_GPa": 4.4, "kinetic_energy_and_motion": "S 98%; stretches Ge–S"}, {"frequency_cm-1": 283, "symmetry": "B2g", "allowed_in": "Raman", "gruneisen_parameter": 1.49, "slope_cm-1_per_GPa": 4.4, "kinetic_energy_and_motion": "S 99%"}, {"frequency_cm-1": 284, "symmetry": "B1g", "allowed_in": "Raman", "gruneisen_parameter": 1.2, "slope_cm-1_per_GPa": 3.6, "kinetic_energy_and_motion": "S 100%; stretches Rh–S"}, {"frequency_cm-1": 286, "symmetry": "B1u", "allowed_in": "infrared", "gruneisen_parameter": 1.77, "slope_cm-1_per_GPa": 5.3, "kinetic_energy_and_motion": "S 68%, Rh 31%; stretches Rh–S"}, {"frequency_cm-1": 291, "symmetry": "B3g", "allowed_in": "Raman", "gruneisen_parameter": 1.49, "slope_cm-1_per_GPa": 4.5, "kinetic_energy_and_motion": "S 98%; stretches Rh–S"}, {"frequency_cm-1": 297, "symmetry": "Au", "allowed_in": "neither Raman nor infrared", "gruneisen_parameter": 1.67, "slope_cm-1_per_GPa": 5.2, "kinetic_energy_and_motion": "S 86%; stretches Rh–S"}, {"frequency_cm-1": 302, "symmetry": "Ag", "allowed_in": "Raman", "gruneisen_parameter": 1.08, "slope_cm-1_per_GPa": 3.4, "kinetic_energy_and_motion": "S 100%; stretches Rh–S"}, {"frequency_cm-1": 304, "symmetry": "B1u", "allowed_in": "infrared", "gruneisen_parameter": 1.61, "slope_cm-1_per_GPa": 5.1, "kinetic_energy_and_motion": "S 91%; stretches Ge–S"}, {"frequency_cm-1": 305, "symmetry": "B3u", "allowed_in": "infrared", "gruneisen_parameter": 1.45, "slope_cm-1_per_GPa": 4.6, "kinetic_energy_and_motion": "S 67%, Rh 26%; stretches Rh–S and Ge–S"}, {"frequency_cm-1": 312, "symmetry": "B2u", "allowed_in": "infrared", "gruneisen_parameter": 1.59, "slope_cm-1_per_GPa": 5.2, "kinetic_energy_and_motion": "S 73%, Rh 26%; stretches Rh–S"}, {"frequency_cm-1": 344, "symmetry": "Ag", "allowed_in": "Raman", "gruneisen_parameter": 1.55, "slope_cm-1_per_GPa": 5.5, "kinetic_energy_and_motion": "S 98%"}, {"frequency_cm-1": 346, "symmetry": "B2g", "allowed_in": "Raman", "gruneisen_parameter": 1.62, "slope_cm-1_per_GPa": 5.8, "kinetic_energy_and_motion": "S 97%"}, {"frequency_cm-1": 355, "symmetry": "B2u", "allowed_in": "infrared", "gruneisen_parameter": 1.44, "slope_cm-1_per_GPa": 5.3, "kinetic_energy_and_motion": "S 76%; stretches Rh–S and Ge–S"}, {"frequency_cm-1": 365, "symmetry": "B1u", "allowed_in": "infrared", "gruneisen_parameter": 1.39, "slope_cm-1_per_GPa": 5.3, "kinetic_energy_and_motion": "S 76%, Rh 17%; stretches Rh–S"}, {"frequency_cm-1": 366, "symmetry": "B3g", "allowed_in": "Raman", "gruneisen_parameter": 1.3, "slope_cm-1_per_GPa": 5.0, "kinetic_energy_and_motion": "S 99%; stretches Rh–S"}, {"frequency_cm-1": 374, "symmetry": "B3u", "allowed_in": "infrared", "gruneisen_parameter": 1.53, "slope_cm-1_per_GPa": 6.0, "kinetic_energy_and_motion": "S 85%; stretches Ge–S and Rh–S"}, {"frequency_cm-1": 402, "symmetry": "B1u", "allowed_in": "infrared", "gruneisen_parameter": 1.38, "slope_cm-1_per_GPa": 5.8, "kinetic_energy_and_motion": "S 96%; stretches Ge–S"}, {"frequency_cm-1": 410, "symmetry": "Ag", "allowed_in": "Raman", "gruneisen_parameter": 1.34, "slope_cm-1_per_GPa": 5.7, "kinetic_energy_and_motion": "S 100%"}], "bulk_modulus_GPa": 96, "percent_change_of_axes_for_1_percent_of_volume": {"a": 0.35, "b": 0.3, "c": 0.35}}, "structure": {"cell": {"a": 7.206, "b": 7.272, "c": 10.053}, "sites": [["Ag", "4e", 0, 0.25, 0.6177], ["Rh", "4a", 0, 0, 0], ["Ge", "4c", 0.25, 0.25, 0.25], ["S", "8h", 0, 0.0218, 0.2357], ["S", "8i", 0.2136, 0.25, 0.0132]], "relaxed_in": "r²SCAN", "starting_structure": "a guess, made by putting other elements into another crystal's structure, and relaxing or resizing it with learned potentials"}, "ground_state": {"method": "r²SCAN", "program": "dft", "energy_above_hull_meV_per_atom": 0, "magnetic_order": "none"}, "notes_on_the_results": {"notes": ["A separate calculation of its harmonic spectrum, by frozen waves, found no imaginary mode at its own wavevectors."]}, "run_times": {"this_property": ["r²SCAN relaxation in a fixed cell, 6 runs (14 atoms, 144 k-points): from 14 s (2 steps) to 72 s (5 steps) on 16 vCPUs (AMD EPYC), summing to 2.6 min.", "r²SCAN DFPT Γ-point phonons with their ground state, 3 runs (14 atoms, 108 k-points): 30 to 79 s each on 16 vCPUs, summing to 2.5 min.", "Together these used 83 vCPU-minutes."]}}